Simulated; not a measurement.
{"formula": "Mg9InBi2", "space_group": "P4/mmm", "property": "surface energy and work function", "of": {"face": "(1 1 3)", "termination": "Mg9InBi2, with Mg9InBi2 at 2.62 Å beneath it as cut"}, "method": {"name": "r²SCAN on a slab", "program": "dft", "known_error": "In our r²SCAN tests, work functions were 0.2 eV too low on average and up to 0.7 (37 faces of 16 crystals), and five elements' mean surface energies within 21% of measurement; compounds' are untested."}, "notes": ["The surface stress is rough: in our test on one face of a metal, it went from 0.8 to 1.9 N/m with the mesh and the thickness.", "The slab is bare and stoichiometric. A learned potential (PET-OMat) chose its cut and starting positions, from which r²SCAN relaxed it. A reconstruction may have been missed, and no other thickness was tried.", "The values leave out spin–orbit coupling."], "structure": {"cell": {"a": 4.52, "c": 13.668}, "sites": [["Mg", "1a", 0, 0, 0], ["Mg", "2e", 0, 0.5, 0.5], ["Mg", "2g", 0, 0, 0.3282], ["Mg", "4i", 0, 0.5, 0.1562], ["In", "1c", 0.5, 0.5, 0], ["Bi", "2h", 0.5, 0.5, 0.3323]], "relaxed_in": "r²SCAN", "starting_structure": "a calculated one from the Alexandria database", "slab": {"atoms": 48, "thickness_A": 10.5, "surface_cell": {"a": 6.39, "b": 17.0, "gamma": 79.2}}}, "values": {"surface_energy_J_per_m2": 0.51, "work_function_eV": 3.68, "tensile_surface_stress_averaged_over_directions_N_per_m": 1.1, "outer_atoms_move_out_from_slab_middle_A": {"Mg": {"least": -0.07, "greatest": 0.14}, "Bi": 0.01, "In": -0.05}}, "ground_state": {"method": "r²SCAN", "program": "dft", "energy_above_hull_meV_per_atom": 53, "magnetic_order": "none"}, "notes_on_the_results": {"notes": ["The cut breaks 16.9 Mg–Mg (3.11 to 3.26 Å), 11.2 Mg–Bi (3.20 to 3.30 Å) and 5.6 Mg–In (3.11 to 3.20 Å) bonds per nm², for the two new faces together."]}, "run_times": {"this_property": ["The learned potential PET-OMat, first guess at the structure, which DFT may not use (12 atoms): 7 s on 4 vCPUs (Intel Xeon).", "The learned potential PET-OMat, screening and relaxations of candidate slabs, 3 runs (at most 112 atoms): from 40 s (1 face) to 3.7 min (13 faces) on 16 vCPUs (AMD EPYC), summing to 5.2 min.", "r²SCAN relaxation in a fixed cell, 4 runs (cell with vacuum): from 6 s (12 atoms, 64 k-points, 4 steps) to 68 s (36 atoms, 24 k-points, 4 steps) on 16 vCPUs, summing to 2.2 min.", "r²SCAN single point, 5 runs: from 8 s (12 atoms, 720 k-points) to 2.1 min (12 atoms, 900 k-points) on 16 vCPUs, summing to 4.1 min.", "r²SCAN single point, 2 runs (12 atoms, 144 k-points, cell with vacuum): 37 to 60 s each on 4 vCPUs (Intel Xeon).", "Together these used 3.2 vCPU-hours.", "These runs were for 4 cuts of its faces together."]}}